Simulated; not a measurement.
{"formula": "GaV4S8", "space_group": "F-43m", "property": "an insulator's band gap by Slater's half-occupation idea, a semilocal stand-in for GW", "method": {"name": "the DFT-1/2 method, starting from the crystal as relaxed in r²SCAN", "program": "VASP 6.6.1; Quantum ESPRESSO 7.5 for the free atoms' tabulated potentials", "run_in": "PBEsol-1/2", "in_general": "Ferreira, Marques and Teles's method (2008) adds to PBEsol the change in an atom's potential on losing half an electron, cut off to give the widest gap. It is self-consistent, without spin–orbit coupling. Against Tran and Blaha's measured gaps (2017), ours average 0.3 eV too wide for 32 semiconductors (at worst 1.0), and too narrow for five wide-gap oxides (0.5), seven wide-gap halides (1.0), and copper(I) oxide and halides (0.9). Quantum ESPRESSO's atomic code gives that change in the potential, and VASP the levels. Our own scripts trim the change, add it to the PAW data, choose the shells and radii, and find the band edges.", "caveats": ["The method is poor for magnets. In our tests the gaps of Fe₂O₃, MnO and NiO lay 0.6, 1.6 and 3.3 eV under the measured ones, Cr₂O₃'s wasn't widened, and CoO's and EuO's stayed closed. Both spins have the same correction here, but Doumont, Tran and Blaha (2019) did little better on the first five with one that depends on the spin. It can also err the other way: ferromagnetic GdN got a least direct gap of 1.9 eV, for a measured optical gap of 0.9 (Trodahl et al., 2007).", "The ground state's runs didn't search the filling of the open d or f shell, so a state of lower energy, perhaps with a gap, may have been missed.", "Its base functional and its rule for d shells were kept here partly because the alternatives overshot measured gaps further, and this crystal may have been among those compared."]}, "notes": ["The method is poor for magnets. In our tests the gaps of Fe₂O₃, MnO and NiO lay 0.6, 1.6 and 3.3 eV under the measured ones, Cr₂O₃'s wasn't widened, and CoO's and EuO's stayed closed. Both spins have the same correction here, but Doumont, Tran and Blaha (2019) did little better on the first five with one that depends on the spin. It can also err the other way: ferromagnetic GdN got a least direct gap of 1.9 eV, for a measured optical gap of 0.9 (Trodahl et al., 2007)."], "caution": "Some of these results are doubtful; see the notes after them.", "structure": {"cell": {"a": 9.703}, "sites": [["Ga", "4a", 0, 0, 0], ["V", "16e", 0.3938, 0.3938, 0.3938], ["S", "16e", 0.1357, 0.1357, 0.1357], ["S", "16e", 0.6284, 0.6284, 0.6284]], "relaxed_in": "r²SCAN", "starting_structure": "a measured one from the Crystallography Open Database"}, "values": {"band_gap_in_PBEsol-1/2_in_eV": 0, "excess_of_the_least_direct_gap_over_the_band_gap_in_PBEsol-1/2_in_eV": null}, "notes_on_the_results": {"notes": ["Band gap in PBEsol-1/2, by VASP, on the structure and in the magnetic order that r²SCAN gave: none, as the valence and conduction bands overlap, by at least 0.42 eV. It began from free atoms with the ground state's moments, so a shell that has a choice of orbitals may have filled others than the ground state's.", "In plain PBEsol, the valence top's projection on the atoms' orbitals is 92% V d. Half an electron was taken from V 3d.", "The radius was scanned on a coarser k-mesh, where plain PBEsol gives no gap, and its bands overlap by at least 0.15 eV. With V 3d's potential cut off at any of 10 radii from 0.49 to 2.36 Å, there is no gap.", "With the correction, the projection is 82% V d and 14% S p at the valence top, and 92% V d at the conduction bottom. Both edges have much V d in them. The correction lowers all of a shell's orbitals alike, so the method is unreliable for such a gap.", "Band gap in r²SCAN itself, by our DFT code in the ground state: none, as the valence and conduction bands overlap, by at least 0.31 eV.", "Moments within atomic spheres in PBEsol-1/2: V 1.16 μB (r²SCAN has 1.15)."], "on_the_method": {"caveats": ["Band gap in PBEsol-1/2, by VASP, on the structure and in the magnetic order that r²SCAN gave: none, as the valence and conduction bands overlap, by at least 0.42 eV. It began from free atoms with the ground state's moments, so a shell that has a choice of orbitals may have filled others than the ground state's.", "With the correction, the projection is 82% V d and 14% S p at the valence top, and 92% V d at the conduction bottom. Both edges have much V d in them. The correction lowers all of a shell's orbitals alike, so the method is unreliable for such a gap."]}}, "run_times": {"this_calculation": ["VASP, PBEsol-1/2 ground state and band-edge search, with the coarser runs that choose the correction (13 atoms, 5×5×5 k-mesh, spin-polarised): 55 min on 16 vCPUs (AMD EPYC)."]}}